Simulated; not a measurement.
{"formula": "AgAl", "space_group": "P2_1/m", "property": "optical response and colour of a metal", "method": {"name": "r²SCAN", "program": "dft", "known_error": "In our tests on 21 metals, its reflectance near 633 nm missed the measured one by 4 percentage points in the median, but by 19 to 28 in copper, TiN and AuAl₂, and in an earlier test by 38 in VN."}, "notes": ["The spectrum is that of independent particles, without local fields or spin–orbit coupling. The free electrons' damping isn't calculated, but taken as 0.1 eV. The transitions between bands are smeared by 0.1 eV, and their lifetimes, which would smooth peaks and dips, are left out.", "A reflectance is a flat surface's at normal incidence, and the colour is that of its mirror reflection in daylight. They and ε are means over polarisations. The film is free-standing and has that mean ε, and the sunlight is AM1.5G. The sphere is far smaller than the wavelength, and a value for a range is a mean over photon energy. The dip is the lowest clear local minimum from 390 to 750 nm, and its place is only rough.", "r²SCAN puts the filled d bands of Ag too high, so any transitions from them begin too low, in a true metal by some tenths of an eV.", "The lowest plasmon is taken as the first energy at which ε₁ rises through zero with an ε₂ under 2, or under 5 if that zero is sharp. The strongest peak of energy loss can lie far higher. Over 8 eV ε₁ often grazes zero, so the plasmon can be many eV wide, and another zero could have counted. Its energy hasn't been tested against measurement."], "values": {"unscreened_plasma_energy_of_free_electrons_eV": 5.88, "least_unscreened_plasma_energy_over_polarisations_eV": 5.3, "polarisation_of_plasmon_and_onset": "in the direction in which the crystal conducts best", "lowest_plasmon_eV": 12.34, "interband_onset_eV": null, "reflectance_percent": {"450 nm": 71, "550 nm": 67, "633 nm": 65, "650 nm": 65}, "permittivity_at_633_nm": {"ε1": -6.6, "ε2": 30}, "dip_in_reflectance": {"wavelength_nm": 610, "reflectance_percent": 65}, "interband_ε2": {"0.5 eV": 62, "0.75 eV": 45, "1 eV": 40, "1.25 eV": 41, "1.5 eV": 34, "2 eV": 29, "3 eV": 16, "5 eV": 2.8}, "plasmonic_quality_−ε1/ε2_at_633_nm": 0.22, "colour_CIELAB": {"L*": 85, "a*": -1, "b*": -4, "C*": 4}, "sunlight_absorbed_by_an_opaque_piece_percent": 30, "daylight_through_a_10_nm_film_percent": 13, "width_of_hyperbolic_range_eV": 0.0, "absorption_of_a_small_sphere_in_water_um2_per_um3": {"400 to 700 nm": 9.1, "700 to 1350 nm": 3.7}, "mean_interband_ε2_from_800_to_2500_nm": 43}, "structure": {"cell": {"a": 6.65, "b": 3.023, "c": 6.729, "beta": 95.19}, "sites": [["Ag", "2e", 0.0207, 0.25, 0.1794], ["Ag", "2e", 0.4523, 0.25, 0.3148], ["Al", "2e", 0.3233, 0.25, 0.9166], ["Al", "2e", 0.8229, 0.25, 0.5066]], "relaxed_in": "r²SCAN", "starting_structure": "a calculated one from the Alexandria database"}, "ground_state": {"method": "r²SCAN", "program": "dft", "energy_above_hull_meV_per_atom": 24, "magnetic_order": "none"}, "notes_on_the_results": {"notes": ["The free electrons' plasma energy is 5.88 eV (6.3 at 18° from a, 6.0 along b and 5.3 at 13° from c). The plasmon is given for light polarised in the direction in which the crystal conducts best. With the transitions between bands, the lowest plasmon lies at 12.34 eV, where that polarisation's ε₁ rises through zero and ε₂, with the free electrons' part, is 1.2.", "For light polarised in the direction in which the crystal conducts best, the ε₂ of the transitions between bands is already over 1 at 0.3 eV, the lowest energy that is looked at, so no onset is given. A clear window, in which it stays under 1 just above the plasmon, is looked for only where the plasmon lies under 5 eV.", "At 633 nm, by axis, ε is −15 + 29i along b, −11 + 29i at 37° from a and 5.9 + 31i at 32° from c. Depending on the polarisation, the reflectance runs from 58 to 70%, a contrast of 12 points.", "The absorption of a small sphere of it in water has no strong, clear peak between 0.5 and 5 eV, but rises to 169 μm² per μm³ by 5 eV. The sphere's plasmon needs ε₁ near −3.5 and a small ε₂.", "From 1.23 eV to 2.25 eV, ε₁ is negative for one polarisation and positive for another. But to count as hyperbolic it has to be larger in size than ε₂ in both, and no such range is 0.05 eV wide. Within that stretch it comes nearest at 1.72 eV, where ε is −17 + 35i along b and 7.1 + 29i at 25° from c.", "The remaining notes are on the crystal's structure and ground state.", "Another structure of this formula, one from Alexandria in space group Pmmn, lies 24 meV per atom below the crystal.", "Another structure of this formula, in space group R-3m, lies 6 meV per atom below the crystal."]}, "run_times": {"this_property": ["r²SCAN single point with independent-particle optics (8 atoms, 450 k-points, 225-point k-mesh for the optics, 87 bands, k·p interpolation between the k-points): 1.9 min on 4 vCPUs (Intel Xeon)."]}}